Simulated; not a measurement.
{"formula": "Sr2(NO3)(OH)3", "space_group": "P-62m", "property": "band gap", "method": {"name": "HSE06, without phonons or spin–orbit coupling, but for the values that name the coupling", "program": "dft"}, "notes": ["The nitrate ion also absorbs light near 4.1 eV, by an excitation within the ion, which a band gap leaves out (in water at 303 nm: Holliman et al., 2017, Sci. Rep. 7, 11105)."], "values": {"band_gap_eV": 4.74, "gap_type": "indirect", "valence_top_at": "Γ", "conduction_bottom_at": "A", "least_direct_gap_eV": 5.24, "least_direct_gap_at": "A", "band_gap_with_spin_orbit_eV": 4.74}, "structure": {"cell": {"a": 6.596, "c": 3.555}, "sites": [["Sr", "2c", "1/3", "2/3", 0], ["N", "1a", 0, 0, 0], ["H", "3g", 0.3082, 0, 0.5], ["O", "3f", 0.8102, 0, 0], ["O", "3g", 0.4543, 0, 0.5]], "relaxed_in": "r²SCAN", "starting_structure": "a measured one from the Crystallography Open Database"}, "ground_state": {"method": "r²SCAN", "program": "dft", "energy_above_hull_meV_per_atom": 0, "band_gap_eV": 3.37, "magnetic_order": "none"}, "notes_on_the_results": {"notes": ["Spin–orbit coupling doesn't change the gap in r²SCAN on this structure, and so is taken not to change HSE06's."], "on_the_method": {"known_error": "In our tests on crystals other than halides to which it gave 4 to 6 eV, HSE06 missed 14 measured band gaps by 0.4 eV on average, nearly always too narrow, and 28 edges of absorption by as much, either way."}}, "run_times": {"this_property": ["HSE06 single point with band energies (12 atoms, 54 k-points, bands at 4 k-points): 14 s on 16 vCPUs (AMD EPYC).", "r²SCAN+SOC single point with band energies (12 atoms, 112 k-points, with a search for the band edges over many further k-points): 15 s on 16 vCPUs (Intel Xeon).", "Together these used 7.7 vCPU-minutes.", "Of these, the runs added for a study of the band edges with spin–orbit coupling (methods run: r²SCAN+SOC) used 4.0 vCPU-minutes.", "A calculation may also rest on runs that weren't added for it."]}}